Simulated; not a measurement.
{"formula": "SrWO4", "space_group": "I4_1/a", "property": "permittivity and refractive index", "units": {}, "notes": ["The starting structure is a calculated one from the Materials Project, with 12 atoms in the primitive cell.", "The ground states with a U are in PBE+U (U = 6.2 eV on W).", "A method without structure_from relaxed the crystal itself. Its time sums all of its runs on this crystal, with any search of magnetic orders. A method with structure_from starts from that ground state, whose runs its time leaves out, and so does one with relaxed_again_from, which then relaxes the crystal by its own method. Runs on elements and free atoms, which many crystals share, are mostly left out too. Machines differ, so like runs' times can differ severalfold. K-points are counted before symmetry."], "notes_on_several_methods": [{"methods": ["B3LYP", "HSE06", "HSE06+D3", "HSEsol", "PBE0", "r²SCAN0", "r²SCANh"], "note": "The force constants come from a coarser k-mesh than usual, and are corrected by the change that r²SCAN shows between the two."}], "calculated": {"the local density approximation": [{"method": "LDA", "program": "our DFT code", "structure_from": "LDA", "calculation": "the dielectric response", "qualified_as": {"refractive index": "of the electrons alone, at long wavelengths", "birefringence": "of the electrons alone, at long wavelengths; in size"}, "values": {"static permittivity": 9.51, "electronic permittivity": 3.76, "refractive index": 1.94, "birefringence": 0.0186}, "details": {"static permittivity": "a mean over directions, with 10.1 along a and 8.26 along c of the calculated I4_1/a cell", "electronic permittivity": "a mean over directions, with 3.73 along a and 3.81 along c of the calculated I4_1/a cell", "refractive index": "a mean over directions, with 1.93 along a and 1.95 along c of the calculated I4_1/a cell"}, "vCPU_hours": 0.12, "longest_run": "Our DFT code, LDA DFPT Γ-point phonons, permittivity and Born charges with their ground state (12 atoms, 75 k-points, 75-point k-mesh for the density and further k-points of its own for the field's response): 26 s on 16 vCPUs (Intel Xeon)"}], "GGAs": [{"method": "BLYP", "program": "our DFT code", "structure_from": "BLYP", "calculation": "the dielectric response", "qualified_as": {"refractive index": "of the electrons alone, at long wavelengths", "birefringence": "of the electrons alone, at long wavelengths; in size"}, "values": {"static permittivity": 9.57, "electronic permittivity": 3.35, "refractive index": 1.83, "birefringence": 0.00587}, "details": {"static permittivity": "a mean over directions, with 10 along a and 8.7 along c of the calculated I4_1/a cell", "electronic permittivity": "a mean over directions, with 3.34 along a and 3.36 along c of the calculated I4_1/a cell"}, "vCPU_hours": 0.04, "longest_run": "Our DFT code, BLYP DFPT Γ-point phonons, permittivity and Born charges with their ground state (12 atoms, 4×4×4 k-mesh, 4×4×4 k-mesh for the density and further k-points of its own for the field's response): 9 s on 16 vCPUs (AMD EPYC)"}, {"method": "PBE", "program": "our DFT code", "structure_from": "PBE", "calculation": "the dielectric response", "qualified_as": {"refractive index": "of the electrons alone, at long wavelengths", "birefringence": "of the electrons alone, at long wavelengths; in size"}, "values": {"static permittivity": 9.56, "electronic permittivity": 3.45, "refractive index": 1.86, "birefringence": 0.00961}, "details": {"static permittivity": "a mean over directions, with 10.1 along a and 8.53 along c of the calculated I4_1/a cell", "electronic permittivity": "a mean over directions, with 3.44 along a and 3.47 along c of the calculated I4_1/a cell", "refractive index": "a mean over directions, with 1.85 along a and 1.86 along c of the calculated I4_1/a cell"}, "vCPU_hours": 0.25, "longest_run": "Our DFT code, PBE DFPT Γ-point phonons, permittivity and Born charges with their ground state (12 atoms, 75 k-points): 57 s on 16 vCPUs (Intel Xeon)"}, {"method": "PBEsol", "program": "our DFT code", "structure_from": "PBEsol", "calculation": "the dielectric response", "qualified_as": {"refractive index": "of the electrons alone, at long wavelengths", "birefringence": "of the electrons alone, at long wavelengths; in size"}, "values": {"static permittivity": 9.43, "electronic permittivity": 3.62, "refractive index": 1.9, "birefringence": 0.0151}, "details": {"static permittivity": "a mean over directions, with 10 along a and 8.27 along c of the calculated I4_1/a cell", "electronic permittivity": "a mean over directions, with 3.61 along a and 3.66 along c of the calculated I4_1/a cell", "refractive index": "a mean over directions, with 1.9 along a and 1.91 along c of the calculated I4_1/a cell"}, "vCPU_hours": 0.049, "longest_run": "Our DFT code, PBEsol DFPT Γ-point phonons, permittivity and Born charges with their ground state (12 atoms, 75 k-points, 75-point k-mesh for the density and further k-points of its own for the field's response): 11 s on 16 vCPUs (Intel Xeon)"}, {"method": "revPBE", "program": "our DFT code", "structure_from": "revPBE", "calculation": "the dielectric response", "qualified_as": {"refractive index": "of the electrons alone, at long wavelengths", "birefringence": "of the electrons alone, at long wavelengths; in size"}, "values": {"static permittivity": 10.4, "electronic permittivity": 3.32, "refractive index": 1.82, "birefringence": 0.00599}, "details": {"static permittivity": "a mean over directions, with 10.9 along a and 9.32 along c of the calculated I4_1/a cell", "electronic permittivity": "a mean over directions, with 3.32 along a and 3.34 along c of the calculated I4_1/a cell", "refractive index": "a mean over directions, with 1.82 along a and 1.83 along c of the calculated I4_1/a cell"}, "vCPU_hours": 0.11, "longest_run": "Our DFT code, revPBE DFPT Γ-point phonons, permittivity and Born charges with their ground state (12 atoms, 4×4×4 k-mesh, 4×4×4 k-mesh for the density and further k-points of its own for the field's response): 24 s on 16 vCPUs (Intel Xeon)"}, {"method": "RPBE", "program": "our DFT code", "structure_from": "RPBE", "calculation": "the dielectric response", "qualified_as": {"refractive index": "of the electrons alone, at long wavelengths", "birefringence": "of the electrons alone, at long wavelengths; in size"}, "values": {"static permittivity": 10.7, "electronic permittivity": 3.28, "refractive index": 1.81, "birefringence": 0.00477}, "details": {"static permittivity": "a mean over directions, with 11.2 along a and 9.65 along c of the calculated I4_1/a cell", "electronic permittivity": "a mean over directions, with 3.28 along a and 3.3 along c of the calculated I4_1/a cell", "refractive index": "a mean over directions, with 1.81 along a and 1.82 along c of the calculated I4_1/a cell"}, "vCPU_hours": 0.19, "longest_run": "Our DFT code, RPBE DFPT Γ-point phonons, permittivity and Born charges with their ground state (12 atoms, 4×4×4 k-mesh, 4×4×4 k-mesh for the density and further k-points of its own for the field's response): 42 s on 16 vCPUs (Intel Xeon)"}], "GGAs with dispersion forces": [{"method": "PBE+D3", "program": "our DFT code", "structure_from": "PBE+D3", "calculation": "the dielectric response", "qualified_as": {"refractive index": "of the electrons alone, at long wavelengths", "birefringence": "of the electrons alone, at long wavelengths; in size"}, "values": {"static permittivity": 9.28, "electronic permittivity": 3.52, "refractive index": 1.88, "birefringence": 0.0119}, "details": {"static permittivity": "a mean over directions, with 9.83 along a and 8.18 along c of the calculated I4_1/a cell", "electronic permittivity": "a mean over directions, with 3.5 along a and 3.55 along c of the calculated I4_1/a cell", "refractive index": "a mean over directions, with 1.87 along a and 1.88 along c of the calculated I4_1/a cell"}, "vCPU_hours": 0.2, "longest_run": "Our DFT code, PBE+D3 DFPT Γ-point phonons, permittivity and Born charges with their ground state (12 atoms, 75 k-points): 46 s on 16 vCPUs (AMD EPYC)"}, {"method": "revPBE+D3", "program": "our DFT code", "structure_from": "revPBE+D3", "calculation": "the dielectric response", "qualified_as": {"refractive index": "of the electrons alone, at long wavelengths", "birefringence": "of the electrons alone, at long wavelengths; in size"}, "values": {"static permittivity": 9.35, "electronic permittivity": 3.47, "refractive index": 1.86, "birefringence": 0.0112}, "details": {"static permittivity": "a mean over directions, with 9.91 along a and 8.21 along c of the calculated I4_1/a cell", "electronic permittivity": "a mean over directions, with 3.45 along a and 3.49 along c of the calculated I4_1/a cell", "refractive index": "a mean over directions, with 1.86 along a and 1.87 along c of the calculated I4_1/a cell"}, "vCPU_hours": 0.058, "longest_run": "Our DFT code, revPBE+D3 DFPT Γ-point phonons, permittivity and Born charges with their ground state (12 atoms, 75 k-points, 75-point k-mesh for the density and further k-points of its own for the field's response): 13 s on 16 vCPUs (AMD EPYC)"}], "meta-GGAs": [{"method": "r²SCAN", "program": "our DFT code", "structure_from": "r²SCAN", "calculation": "the dielectric response", "qualified_as": {"refractive index": "of the electrons alone, at long wavelengths", "birefringence": "of the electrons alone, at long wavelengths; in size"}, "values": {"static permittivity": 8.66, "electronic permittivity": 3.34, "refractive index": 1.83, "birefringence": 0.00874}, "details": {"static permittivity": "a mean over directions, with 9.19 along a and 7.62 along c of the calculated I4_1/a cell", "electronic permittivity": "a mean over directions, with 3.33 along a and 3.37 along c of the calculated I4_1/a cell"}, "vCPU_hours": 0.08, "longest_run": "Our DFT code, r²SCAN DFPT Γ-point phonons, permittivity and Born charges with their ground state (12 atoms, 75 k-points, 75-point k-mesh for the density and further k-points of its own for the field's response): 18 s on 16 vCPUs (Intel Xeon)"}, {"method": "r²SCAN", "program": "VASP 6.6.1", "structure_from": "r²SCAN", "calculation": "the dielectric response", "qualified_as": {"refractive index": "of the electrons alone, at long wavelengths", "birefringence": "of the electrons alone, at long wavelengths; in size"}, "notes": ["VASP calculated the response to a field from finite fields, and the vibrations at Γ from displacements in r²SCAN, for the crystal as our DFT code relaxed it."], "values": {"static permittivity": 8.7, "electronic permittivity": 3.34, "refractive index": 1.83, "birefringence": 0.00885}, "details": {"static permittivity": "a mean over directions, with 9.23 along a and 7.63 along c of the calculated I4_1/a cell", "electronic permittivity": "a mean over directions, with 3.33 along a and 3.36 along c of the calculated I4_1/a cell", "refractive index": "a mean over directions, with 1.82 along a and 1.83 along c of the calculated I4_1/a cell"}}, {"method": "r²SCAN", "program": "our DFT code", "structure_from": "r²SCAN+rVV10", "calculation": "the dielectric response", "qualified_as": {"refractive index": "of the electrons alone, at long wavelengths", "birefringence": "of the electrons alone, at long wavelengths; in size"}, "values": {"electronic permittivity": 3.39, "refractive index": 1.84, "birefringence": 0.0103}, "details": {"electronic permittivity": "a mean over directions, with 3.38 along a and 3.42 along c of the calculated I4_1/a cell", "refractive index": "a mean over directions, with 1.84 along a and 1.85 along c of the calculated I4_1/a cell"}, "vCPU_hours": 0.22, "longest_run": "Our DFT code, r²SCAN+rVV10 finite-difference Γ-point phonons with their ground state (12 atoms, 75 k-points): 34 s on 16 vCPUs (Intel Xeon)", "time_is_shared_with": ["r²SCAN+rVV10"]}, {"method": "r²SCAN", "program": "our DFT code", "structure_from": "r²SCAN+D4", "calculation": "the dielectric response", "qualified_as": {"refractive index": "of the electrons alone, at long wavelengths", "birefringence": "of the electrons alone, at long wavelengths; in size"}, "values": {"electronic permittivity": 3.36, "refractive index": 1.83, "birefringence": 0.00889}, "details": {"electronic permittivity": "a mean over directions, with 3.35 along a and 3.38 along c of the calculated I4_1/a cell", "refractive index": "a mean over directions, with 1.83 along a and 1.84 along c of the calculated I4_1/a cell"}, "vCPU_hours": 0.31, "longest_run": "Our DFT code, r²SCAN+D4 finite-difference Γ-point phonons with their ground state (12 atoms, 75 k-points): 61 s on 16 vCPUs (AMD EPYC)", "time_is_shared_with": ["r²SCAN+D4"]}, {"method": "r²SCAN+D3", "program": "our DFT code", "structure_from": "r²SCAN+D3", "calculation": "the dielectric response", "qualified_as": {"refractive index": "of the electrons alone, at long wavelengths", "birefringence": "of the electrons alone, at long wavelengths; in size"}, "values": {"static permittivity": 8.64, "electronic permittivity": 3.37, "refractive index": 1.84, "birefringence": 0.00954}, "details": {"static permittivity": "a mean over directions, with 9.18 along a and 7.55 along c of the calculated I4_1/a cell", "electronic permittivity": "a mean over directions, with 3.36 along a and 3.4 along c of the calculated I4_1/a cell", "refractive index": "a mean over directions, with 1.83 along a and 1.84 along c of the calculated I4_1/a cell"}, "vCPU_hours": 0.084, "longest_run": "Our DFT code, r²SCAN+D3 DFPT Γ-point phonons, permittivity and Born charges with their ground state (12 atoms, 75 k-points, 75-point k-mesh for the density and further k-points of its own for the field's response): 19 s on 16 vCPUs (Intel Xeon)"}, {"method": "r²SCAN+D4", "program": "our DFT code", "structure_from": "r²SCAN+D4", "calculation": "the dielectric response", "values": {"static permittivity": 8.65}, "details": {"static permittivity": "a mean over directions, with 9.18 along a and 7.58 along c of the calculated I4_1/a cell"}, "vCPU_hours": 0.31, "longest_run": "Our DFT code, r²SCAN+D4 finite-difference Γ-point phonons with their ground state (12 atoms, 75 k-points): 61 s on 16 vCPUs (AMD EPYC)", "time_is_shared_with": ["r²SCAN"]}, {"method": "r²SCAN+rVV10", "program": "our DFT code", "structure_from": "r²SCAN+rVV10", "calculation": "the dielectric response", "values": {"static permittivity": 8.65}, "details": {"static permittivity": "a mean over directions, with 9.21 along a and 7.52 along c of the calculated I4_1/a cell"}, "vCPU_hours": 0.22, "longest_run": "Our DFT code, r²SCAN+rVV10 finite-difference Γ-point phonons with their ground state (12 atoms, 75 k-points): 34 s on 16 vCPUs (Intel Xeon)", "time_is_shared_with": ["r²SCAN"]}], "functionals with a Hubbard U": [{"method": "PBE+U", "program": "our DFT code", "structure_from": "PBE+U", "calculation": "the dielectric response", "qualified_as": {"refractive index": "of the electrons alone, at long wavelengths", "birefringence": "of the electrons alone, at long wavelengths; in size"}, "values": {"static permittivity": 9.71, "electronic permittivity": 3.45, "refractive index": 1.86, "birefringence": 0.00971}, "details": {"static permittivity": "a mean over directions, with 10.2 along a and 8.72 along c of the calculated I4_1/a cell", "electronic permittivity": "a mean over directions, with 3.44 along a and 3.48 along c of the calculated I4_1/a cell", "refractive index": "a mean over directions, with 1.86 along a and 1.87 along c of the calculated I4_1/a cell"}, "vCPU_hours": 0.54, "longest_run": "Our DFT code, PBE+U DFPT Γ-point phonons, permittivity and Born charges with their ground state (12 atoms, 75 k-points): 2.0 min on 16 vCPUs (Intel Xeon)"}], "hybrid functionals": [{"method": "B3LYP", "program": "our DFT code", "structure_from": "B3LYP", "calculation": "the dielectric response", "qualified_as": {"refractive index": "of the electrons alone, at long wavelengths", "birefringence": "of the electrons alone, at long wavelengths; in size"}, "values": {"static permittivity": 8.87, "electronic permittivity": 3.15, "refractive index": 1.77, "birefringence": 0.00365}, "details": {"static permittivity": "a mean over directions, with 9.29 along a and 8.03 along c of the calculated I4_1/a cell", "electronic permittivity": "a mean over directions, with 3.14 along a and 3.16 along c of the calculated I4_1/a cell", "refractive index": "a mean over directions, with 1.77 along a and 1.78 along c of the calculated I4_1/a cell"}, "vCPU_hours": 2.8, "longest_run": "Our DFT code, B3LYP DFPT Γ-point phonons with their ground state (12 atoms, 32 k-points): 6.0 min on 16 vCPUs (AMD EPYC)"}, {"method": "HSE06", "program": "our DFT code", "structure_from": "HSE06", "calculation": "the dielectric response", "qualified_as": {"refractive index": "of the electrons alone, at long wavelengths", "birefringence": "of the electrons alone, at long wavelengths; in size"}, "values": {"static permittivity": 8.9, "electronic permittivity": 3.18, "refractive index": 1.78, "birefringence": 0.00596}, "details": {"static permittivity": "a mean over directions, with 9.39 along a and 7.93 along c of the calculated I4_1/a cell", "electronic permittivity": "a mean over directions, with 3.18 along a and 3.2 along c of the calculated I4_1/a cell", "refractive index": "a mean over directions, with 1.78 along a and 1.79 along c of the calculated I4_1/a cell"}, "vCPU_hours": 1.2, "longest_run": "Our DFT code, HSE06 DFPT permittivity and Born charges with their ground state (12 atoms, 16 k-points): 1.9 min on 16 vCPUs (AMD EPYC)"}, {"method": "HSE06+D3", "program": "our DFT code", "structure_from": "HSE06+D3", "calculation": "the dielectric response", "qualified_as": {"refractive index": "of the electrons alone, at long wavelengths", "birefringence": "of the electrons alone, at long wavelengths; in size"}, "values": {"static permittivity": 8.68, "electronic permittivity": 3.26, "refractive index": 1.81, "birefringence": 0.0078}, "details": {"static permittivity": "a mean over directions, with 9.2 along a and 7.63 along c of the calculated I4_1/a cell", "electronic permittivity": "a mean over directions, with 3.25 along a and 3.28 along c of the calculated I4_1/a cell", "refractive index": "a mean over directions, with 1.8 along a and 1.81 along c of the calculated I4_1/a cell"}, "vCPU_hours": 1.4, "longest_run": "Our DFT code, HSE06+D3 DFPT Γ-point phonons with their ground state (12 atoms, 32 k-points): 3.3 min on 16 vCPUs (Intel Xeon)"}, {"method": "HSEsol", "program": "our DFT code", "structure_from": "HSEsol", "calculation": "the dielectric response", "qualified_as": {"refractive index": "of the electrons alone, at long wavelengths", "birefringence": "of the electrons alone, at long wavelengths; in size"}, "values": {"static permittivity": 8.79, "electronic permittivity": 3.3, "refractive index": 1.82, "birefringence": 0.00955}, "details": {"static permittivity": "a mean over directions, with 9.31 along a and 7.76 along c of the calculated I4_1/a cell", "electronic permittivity": "a mean over directions, with 3.29 along a and 3.32 along c of the calculated I4_1/a cell", "refractive index": "a mean over directions, with 1.81 along a and 1.82 along c of the calculated I4_1/a cell"}, "vCPU_hours": 4.8, "longest_run": "Our DFT code, HSEsol DFPT Γ-point phonons with their ground state (12 atoms, 32 k-points): 14 min on 16 vCPUs (Intel Xeon)"}, {"method": "PBE0", "program": "our DFT code", "structure_from": "PBE0", "calculation": "the dielectric response", "qualified_as": {"refractive index": "of the electrons alone, at long wavelengths", "birefringence": "of the electrons alone, at long wavelengths; in size"}, "values": {"static permittivity": 8.84, "electronic permittivity": 3.19, "refractive index": 1.78, "birefringence": 0.00603}, "details": {"static permittivity": "a mean over directions, with 9.33 along a and 7.87 along c of the calculated I4_1/a cell", "electronic permittivity": "a mean over directions, with 3.18 along a and 3.2 along c of the calculated I4_1/a cell", "refractive index": "a mean over directions, with 1.78 along a and 1.79 along c of the calculated I4_1/a cell"}, "vCPU_hours": 2.4, "longest_run": "Our DFT code, PBE0 DFPT Γ-point phonons with their ground state (12 atoms, 32 k-points): 6.5 min on 16 vCPUs (AMD EPYC)"}, {"method": "r²SCAN with independent particles and HSE06's gap", "program": "our DFT code", "structure_from": "r²SCAN", "calculation": "an absorption spectrum", "qualified_as": {"electronic permittivity": "a mean over directions"}, "values": {"electronic permittivity": 3.65}, "vCPU_hours": 0.27, "longest_run": "Our DFT code, r²SCAN single point with independent-particle optics (12 atoms, 5×5×5 k-mesh, 58 empty bands): 77 s on 4 vCPUs (AMD EPYC)", "time_is_shared_with": ["r²SCAN with independent particles and HSE06's gap, at 589 nm", "r²SCAN with independent particles and HSE06's gap, at long wavelengths"]}, {"method": "r²SCAN with independent particles and HSE06's gap, at 589 nm", "program": "our DFT code", "structure_from": "r²SCAN", "calculation": "an absorption spectrum", "qualified_as": {"refractive index": "a mean over directions", "birefringence": "in size"}, "values": {"refractive index": 1.94, "birefringence": 0.0322}, "vCPU_hours": 0.27, "longest_run": "Our DFT code, r²SCAN single point with independent-particle optics (12 atoms, 5×5×5 k-mesh, 58 empty bands): 77 s on 4 vCPUs (AMD EPYC)", "time_is_shared_with": ["r²SCAN with independent particles and HSE06's gap", "r²SCAN with independent particles and HSE06's gap, at long wavelengths"]}, {"method": "r²SCAN with independent particles and HSE06's gap, at long wavelengths", "program": "our DFT code", "structure_from": "r²SCAN", "calculation": "an absorption spectrum", "qualified_as": {"refractive index": "a mean over directions", "birefringence": "in size"}, "values": {"refractive index": 1.91, "birefringence": 0.0303}, "vCPU_hours": 0.27, "longest_run": "Our DFT code, r²SCAN single point with independent-particle optics (12 atoms, 5×5×5 k-mesh, 58 empty bands): 77 s on 4 vCPUs (AMD EPYC)", "time_is_shared_with": ["r²SCAN with independent particles and HSE06's gap", "r²SCAN with independent particles and HSE06's gap, at 589 nm"]}, {"method": "r²SCAN0", "program": "our DFT code", "structure_from": "r²SCAN0", "calculation": "the dielectric response", "qualified_as": {"refractive index": "of the electrons alone, at long wavelengths", "birefringence": "of the electrons alone, at long wavelengths; in size"}, "values": {"static permittivity": 8.32, "electronic permittivity": 3.14, "refractive index": 1.77, "birefringence": 0.00499}, "details": {"static permittivity": "a mean over directions, with 8.81 along a and 7.35 along c of the calculated I4_1/a cell", "electronic permittivity": "a mean over directions, with 3.13 along a and 3.15 along c of the calculated I4_1/a cell"}, "vCPU_hours": 5.3, "longest_run": "Our DFT code, r²SCAN0 DFPT Γ-point phonons with their ground state (12 atoms, 32 k-points): 15 min on 16 vCPUs (Intel Xeon)"}, {"method": "r²SCANh", "program": "our DFT code", "structure_from": "r²SCANh", "calculation": "the dielectric response", "qualified_as": {"refractive index": "of the electrons alone, at long wavelengths", "birefringence": "of the electrons alone, at long wavelengths; in size"}, "values": {"static permittivity": 8.5, "electronic permittivity": 3.24, "refractive index": 1.8, "birefringence": 0.00792}, "details": {"static permittivity": "a mean over directions, with 9.01 along a and 7.49 along c of the calculated I4_1/a cell", "electronic permittivity": "a mean over directions, with 3.23 along a and 3.26 along c of the calculated I4_1/a cell", "refractive index": "a mean over directions, with 1.8 along a and 1.81 along c of the calculated I4_1/a cell"}, "vCPU_hours": 2.9, "longest_run": "Our DFT code, r²SCANh DFPT Γ-point phonons with their ground state (12 atoms, 32 k-points): 7.7 min on 16 vCPUs (AMD EPYC)"}]}}